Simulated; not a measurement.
{"formula": "LaVAs3", "space_group": "Pbcm", "property": "relaxed structure and formation energy", "method": {"name": "r²SCAN", "program": "dft", "known_error": "On magnetic metals in our tests, it missed measured formation enthalpies by 0.08 eV per atom and volumes by 2% on average. Its competing phases and elements may have used any of our builds. Put on one zero, their energies agreed within 0.13 meV per atom in nine of ten, but about one magnetic run in fifty ended in another state."}, "notes": ["A learned potential took the relaxation's first steps, and DFT finished it. No distortion of lower symmetry was looked for, except any that an order of spins or orbitals brings, so the crystal may be unstable against one.", "The hull is built from a list of measured and predicted phases of these elements, in the same method. Most of those were relaxed by a learned potential and then loosely by DFT, which in a few left the potential's cell as it was.", "In our tests the cohesive energies of 22 transition metals missed by 0.4 eV per atom on average, and a compound carries its elements' errors in proportion.", "The states at the Fermi level are averaged over about 0.1 eV.", "A label such as As1 counts that element's sites, in the structure's order.", "Our list of phases has no other structure of this formula, so none was compared.", "r²SCAN can give a metal moments that are too large, or that the real one lacks, and can choose the wrong order."], "caution": "Some of these results are doubtful; see the notes after them.", "values": {"formation_energy_eV_per_atom": -0.935, "energy_above_hull_meV_per_atom": 70, "cohesive_energy_eV_per_atom": 4.38, "band_gap_eV": 0.0, "states_at_fermi_level_per_eV_per_atom": 0.36, "unenhanced_sommerfeld_coefficient_mJ_per_K2_per_mol_of_atoms": 0.84, "density_g_per_cm3": 6.56, "volume_Å3_per_atom": 20.99, "magnetic_order": "antiferromagnetic", "kind_of_order_is_decided_in_this_method": true, "net_moment_μB_per_formula_unit": 0.0, "dimensions_of_bonding": 3, "is_polar": false, "nearest_neighbours_Å": {"V–As": 2.51, "As–As": 2.84, "La–As": 3.14}, "neighbours": {"La": "9 As (4 at 3.14, 4 at 3.16 and 1 at 3.20 Å), 2 V at 3.61 Å and 4 La (2 at 4.02 and 2 at 4.07 Å)", "V": "6 As (2 at 2.51, 2 at 2.53 and 2 at 2.58 Å), 2 V at 2.84 Å and 2 La at 3.61 Å [VAs₆ octahedron, angles 81 to 101°; 2 more V at 3.52 Å]", "As1": "4 As (2 at 2.84 and 2 at 2.88 Å) and 4 La at 3.16 Å", "As2": "2 V at 2.58 Å (67° apart), 1 As at 2.89 Å and 4 La (3 at 3.14 and 1 at 3.20 Å)", "As3": "4 V (2 at 2.51 and 2 at 2.53 Å), 1 As at 2.89 Å and 1 La at 3.14 Å"}, "lowest_mixture_of_other_formulas": [{"formula": "LaAs2", "space_group": "P2_1/c", "share_of_atoms": 0.6, "formation_energy_eV_per_atom": -1.237, "structure_is_from": "the Materials Project"}, {"formula": "VAs", "space_group": "Cmcm", "share_of_atoms": 0.4, "formation_energy_eV_per_atom": -0.658, "structure_is_from": "the Materials Project"}], "energy_above_that_mixture_meV_per_atom": 70}, "structure": {"cell": {"a": 12.844, "b": 5.754, "c": 5.682}, "sites": [["La", "4d", 0.1888, 0.0034, 0.25], ["V", "4c", 0.5789, 0.25, 0], ["As", "4c", 0.999, 0.25, 0], ["As", "4d", 0.2931, 0.5093, 0.25], ["As", "4d", 0.4289, 0.1092, 0.25]], "relaxed_in": "r²SCAN", "before_relaxation": {"source": "a calculated one from the Alexandria database", "space_group": "Pbcm", "cell": {"a": 12.832, "b": 5.785, "c": 5.634}, "sites": [["La", "4d", 0.1882, 0.0027, 0.25], ["V", "4c", 0.5804, 0.25, 0], ["As", "4c", 0.999, 0.25, 0], ["As", "4d", 0.2944, 0.5075, 0.25], ["As", "4d", 0.4288, 0.1108, 0.25]]}}, "notes_on_the_results": {"notes": ["Through its 9 As, La shares faces with 4 La and 2 V, edges with 4 La, and corners with 4 La and 6 V. Through its 6 As, V shares faces with 2 La and 2 V, edges with 2 V, and corners with 6 La and 4 V (V–As–V 128°).", "The formation energy is relative to double hcp La, bcc V and black As (not its usual form).", "Against the structure on which the magnetic orders were first compared, the lowest one's relaxation strains the crystal by up to 3.7% and shifts atoms by up to 0.04 Å."]}, "run_times": {"relaxation_and_ground_state": ["The learned potential PET-OMat, first guess at the structure, which DFT may not use (20 atoms): 8 s on 4 vCPUs (Intel Xeon).", "r²SCAN single point, 2 runs (20 atoms): 21 s (80 k-points, light settings) and 50 s (24 k-points, spin-polarised) on 4 vCPUs (Intel Xeon).", "r²SCAN single point, 23 runs (spin-polarised): from 15 s (20 atoms, 80 k-points, light settings) to 2.2 min (20 atoms, 256 k-points) on 16 vCPUs, summing to 16 min.", "r²SCAN relaxation, 8 runs: from 25 s (20 atoms, 100 k-points, 7 steps) to 7.3 min (40 atoms, 128 k-points, spin-polarised, 7 steps) on 16 vCPUs (Intel Xeon), summing to 25 min.", "r²SCAN single point with band energies (20 atoms, 256 k-points, bands at 130 k-points, spin-polarised): 3.2 min on 16 vCPUs (Intel Xeon).", "Together these used 12 vCPU-hours."]}}